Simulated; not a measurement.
{"formula": "YCu2ZnGa", "space_group": "Imm2", "property": "optical response and colour of a metal", "method": {"name": "r²SCAN", "program": "dft", "known_error": "In our tests on 21 metals, its reflectance near 633 nm missed the measured one by 4 percentage points in the median, but by 19 to 28 in copper, TiN and AuAl₂, and in an earlier test by 38 in VN."}, "notes": ["The spectrum is that of independent particles, without local fields or spin–orbit coupling. The free electrons' damping isn't calculated, but taken as 0.1 eV. The transitions between bands are smeared by 0.1 eV, and their lifetimes, which would smooth peaks and dips, are left out.", "A reflectance is a flat surface's at normal incidence, and the colour is that of its mirror reflection in daylight. They and ε are means over polarisations. The film is free-standing and has that mean ε, and the sunlight is AM1.5G. The sphere is far smaller than the wavelength, and a value for a range is a mean over photon energy.", "r²SCAN puts the filled d bands of Cu too high, so any transitions from them begin too low, in a true metal by some tenths of an eV.", "The lowest plasmon is taken as the first energy at which ε₁ rises through zero with an ε₂ under 2, or under 5 if that zero is sharp. The strongest peak of energy loss can lie far higher. Over 8 eV ε₁ often grazes zero, so the plasmon can be many eV wide, and another zero could have counted. Its energy hasn't been tested against measurement."], "structure": {"cell": {"a": 4.108, "b": 3.967, "c": 10.31}, "sites": [["Y", "2a", 0, 0, 0], ["Cu", "2a", 0, 0, 0.3894], ["Cu", "2b", 0, 0.5, 0.7569], ["Zn", "2b", 0, 0.5, 0.2559], ["Ga", "2a", 0, 0, 0.6185]], "relaxed_in": "r²SCAN", "starting_structure": "a calculated one from the Alexandria database"}, "values": {"unscreened_plasma_energy_of_free_electrons_eV": 6.23, "least_unscreened_plasma_energy_over_polarisations_eV": 5.72, "polarisation_of_plasmon_and_onset": "along b", "lowest_plasmon_eV": 13.36, "interband_onset_eV": null, "reflectance_percent": {"450 nm": 40, "550 nm": 63, "633 nm": 76, "650 nm": 77}, "permittivity_at_633_nm": {"ε1": -12, "ε2": 7.7}, "interband_ε2": {"0.5 eV": 60, "0.75 eV": 40, "1 eV": 31, "1.25 eV": 24, "1.5 eV": 15, "2 eV": 6.9, "3 eV": 8.1, "5 eV": 7.7}, "plasmonic_quality_−ε1/ε2_at_633_nm": 1.6, "colour_CIELAB": {"L*": 84, "a*": 3, "b*": 22, "C*": 22}, "sunlight_absorbed_by_an_opaque_piece_percent": 29, "daylight_through_a_10_nm_film_percent": 47, "width_of_hyperbolic_range_eV": 0.0, "absorption_of_a_small_sphere_in_water_um2_per_um3": {"400 to 700 nm": 29, "700 to 1350 nm": 3.2}, "mean_interband_ε2_from_800_to_2500_nm": 32}, "ground_state": {"method": "r²SCAN", "program": "dft", "energy_above_hull_meV_per_atom": 84, "magnetic_order": "none"}, "notes_on_the_results": {"notes": ["The free electrons' plasma energy is 6.23 eV (5.7 along a, 6.9 along b and 6.0 along c). The plasmon is given for light polarised along b, where the crystal conducts best. That polarisation's ε₁ first rises through zero at 3.54 eV, but with an ε₂ of 6.7 that is too damped to count as a plasmon. The lowest zero that is sharp, or has little loss, is the plasmon at 13.36 eV. By axis, the lowest plasmons are: none under 8 eV (a zero at 3.14 eV is too damped) along a, none under 8 eV (a zero at 3.54 eV is too damped) along b and 2.57 eV along c.", "Up to 8 eV, the mean ε₂ of the transitions between bands has a local peak of 10 at 4.0 eV. For light polarised along b, the ε₂ of the transitions between bands is already over 1 at 0.3 eV, the lowest energy that is looked at, so no onset is given. A clear window, in which it stays under 1 just above the plasmon, is looked for only where the plasmon lies under 5 eV.", "At 633 nm, by axis, ε is −9.5 + 8.6i along a, −15 + 8.8i along b and −12 + 5.7i along c. Depending on the polarisation, it reflects 69% along a, 79% along b and 79% along c, a contrast of 11 points by the unrounded values.", "Between 0.5 and 5 eV, a small sphere of it in water absorbs with its most prominent peak at 2.44 eV, where its cross-section for each volume is 42 μm² per μm³ and ε is −2.4 + 4.0i for the polarisation that absorbs most. By 5 eV that cross-section has risen further, to 68. The sphere's plasmon needs ε₁ near −3.5 and a small ε₂.", "From 2.57 eV to 3.55 eV, ε₁ is negative for one polarisation and positive for another. But to count as hyperbolic it has to be larger in size than ε₂ in both, and no such range is 0.05 eV wide. Within that stretch it comes nearest at 2.76 eV, where ε is −0.95 + 8.3i along a, −3.1 + 6.5i along b and 2.9 + 7.0i along c."]}, "run_times": {"this_property": ["r²SCAN single point with independent-particle optics (5 atoms, 864 k-points, 70 bands, k·p interpolation between the k-points): 68 s on 4 vCPUs (AMD EPYC)."]}}